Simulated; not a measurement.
{"series": "On surfaces of Al₂O₃ that end in a halide, a metal atom takes 2 HCOO in exchange for the surface's halide", "what_changes": "the face or the site", "about": "These values are gathered from the members' own records, and the series may have further members that aren't given here. A pair of members is compared in the methods that have both. The methods disagree on it if two put it in opposite orders, each by more than any stated margin, and it's otherwise too close to tell if one is within that margin. Signs are counted likewise. A percentage is null where the mean size is within the margin. Agreement between methods doesn't show that they're right.", "quantities": [{"quantity": "the energy to take up the last ligand from its acid, in eV", "methods_and_checks": ["A model of a step in thermal atomic layer etching. Materials and reagents are varied systematically, so this pair needn't be a known or workable etch. Each value is the energy of its equation's right side less the left, so a large positive one is a very unfavourable step. What isn't in square brackets is a gas. Each gas is the one written molecule, though some would condense or form dimers, as those of Al and Ga do strongly. Plane-wave PAW DFT, with no zero-point terms. Learned potentials proposed the structures, r²SCAN+rVV10 converged them, and any other method is a single point on those. RPBE has no dispersion term, so can put a state that dispersion binds, as it does a large adsorbed molecule, far too high. This sort missed our check against the temperatures at which chlorosilanes and TiCl₄ begin to etch fluoride powders, which tests only an order. Over 17 cases, the energy of an atom's whole removal from one flat face in r²SCAN+rVV10 put 28 of 38 like pairs (74%) in the measured order, where the mark was 75% and chance gives 50%. Those cases rest on seven slabs, and no other ligand or sort of surface was tested. With two or more ligands on the atom, one search alone can miss a far lower form. "], "members": [{"member": "amorphous Al₂O₃ with 7.2 F per nm²", "note": "[Al with 1 HCOO] + HCOOH → [Al with 2 HCOO] + HF. With 1 HCOO, the Al atom has moved 2.7 Å from its site. With 2 HCOO, the Al atom has moved 2.9 Å from its site. The whole face can rebuild to a lower form. Its own record lists a doubt.", "r²SCAN+rVV10": -0.17, "HSE06-D3(BJ)": -0.12, "rev-vdW-DF2": -0.08, "RPBE": 0.34, "ωB97M-V": -0.2}, {"member": "fluorinated α-Al₂O₃(0001), with 10.2 F per nm²", "note": "[Al with 1 HCOO] + HCOOH → [Al with 2 HCOO] + HF. It starts from a rebuilt surface, 0.97 eV below the prepared one in r²SCAN+rVV10, in which the Al atom has moved 5.5 Å and has 3 F and 3 O as neighbours. Its own record lists a doubt.", "r²SCAN+rVV10": -0.28, "HSE06-D3(BJ)": -0.32, "rev-vdW-DF2": -0.22, "RPBE": 0.18, "ωB97M-V": -0.34}, {"member": "fluorinated α-Al₂O₃(0001), with 15.3 F per nm²", "note": "[Al with 1 HCOO] + HCOOH → [Al with 2 HCOO] + HF. Its own record lists a doubt.", "r²SCAN+rVV10": 0.69, "HSE06-D3(BJ)": 0.63, "rev-vdW-DF2": 0.69, "RPBE": 1.15, "ωB97M-V": 0.6}], "agreement": {"margin": 0.03, "all methods but RPBE": {"on_each_member's_sign": {"agree": 3, "disagree": 0}, "on_each_pair's_order": {"agree": 3, "disagree": 0}}, "all methods": {"on_each_member's_sign": {"agree": 1, "disagree": 2}, "on_each_pair's_order": {"agree": 3, "disagree": 0}}, "HSE06-D3(BJ) against r²SCAN+rVV10": {"on_each_member's_sign": {"agree": 3, "disagree": 0}, "on_each_pair's_order": {"agree": 3, "disagree": 0}, "mean_difference": -0.0167, "mean_absolute_difference_as_percent_of_the_mean_size": 13.2, "mean_absolute_difference_in_changes_between_members_as_percent_of_their_mean_size": 11.3}, "rev-vdW-DF2 against r²SCAN+rVV10": {"on_each_member's_sign": {"agree": 3, "disagree": 0}, "on_each_pair's_order": {"agree": 3, "disagree": 0}, "mean_difference": 0.05, "mean_absolute_difference_as_percent_of_the_mean_size": 13.2, "mean_absolute_difference_in_changes_between_members_as_percent_of_their_mean_size": 9.3}, "ωB97M-V against r²SCAN+rVV10": {"on_each_member's_sign": {"agree": 3, "disagree": 0}, "on_each_pair's_order": {"agree": 3, "disagree": 0}, "mean_difference": -0.06, "mean_absolute_difference_as_percent_of_the_mean_size": 15.8, "mean_absolute_difference_in_changes_between_members_as_percent_of_their_mean_size": 6.2}, "RPBE against r²SCAN+rVV10": {"on_each_member's_sign": {"agree": 1, "disagree": 2}, "on_each_pair's_order": {"agree": 3, "disagree": 0}, "mean_difference": 0.477, "mean_absolute_difference_as_percent_of_the_mean_size": 125.4, "mean_absolute_difference_in_changes_between_members_as_percent_of_their_mean_size": 5.2}}}, {"quantity": "the energy for the atom to leave with its ligands, in eV", "methods_and_checks": ["A model of a step in thermal atomic layer etching. Materials and reagents are varied systematically, so this pair needn't be a known or workable etch. Each value is the energy of its equation's right side less the left, so a large positive one is a very unfavourable step. What isn't in square brackets is a gas. Each gas is the one written molecule, though some would condense or form dimers, as those of Al and Ga do strongly. Plane-wave PAW DFT, with no zero-point terms. Learned potentials proposed the structures, r²SCAN+rVV10 converged them, and any other method is a single point on those. RPBE has no dispersion term, so can put a state that dispersion binds, as it does a large adsorbed molecule, far too high. This sort missed our check against the temperatures at which chlorosilanes and TiCl₄ begin to etch fluoride powders, which tests only an order. Over 17 cases, the energy of an atom's whole removal from one flat face in r²SCAN+rVV10 put 28 of 38 like pairs (74%) in the measured order, where the mark was 75% and chance gives 50%. Those cases rest on seven slabs, and no other ligand or sort of surface was tested. With two or more ligands on the atom, one search alone can miss a far lower form. "], "members": [{"member": "amorphous Al₂O₃ with 7.2 F per nm²", "note": "[Al with 2 HCOO] → [vacancy] + AlF(HCOO)₂. With 2 HCOO, the Al atom has moved 2.9 Å from its site. The whole face can rebuild to a lower form. Its own record lists a doubt.", "r²SCAN+rVV10": 3.85, "HSE06-D3(BJ)": 3.67, "rev-vdW-DF2": 3.36, "RPBE": 1.93, "ωB97M-V": 3.85}, {"member": "fluorinated α-Al₂O₃(0001), with 10.2 F per nm²", "note": "[Al with 2 HCOO] → [vacancy] + AlF(HCOO)₂. It starts from a rebuilt surface, 0.97 eV below the prepared one in r²SCAN+rVV10, in which the Al atom has moved 5.5 Å and has 3 F and 3 O as neighbours. Its own record lists a doubt.", "r²SCAN+rVV10": 5.44, "HSE06-D3(BJ)": 5.4, "rev-vdW-DF2": 4.88, "RPBE": 3.43, "ωB97M-V": 5.38}, {"member": "fluorinated α-Al₂O₃(0001), with 15.3 F per nm²", "note": "[Al with 2 HCOO] → [vacancy] + AlF(HCOO)₂. Its own record lists a doubt.", "r²SCAN+rVV10": 3.31, "HSE06-D3(BJ)": 3.22, "rev-vdW-DF2": 2.62, "RPBE": 0.46, "ωB97M-V": 3.32}], "agreement": {"margin": 0.03, "all methods but RPBE": {"on_each_member's_sign": {"agree": 3, "disagree": 0}, "on_each_pair's_order": {"agree": 3, "disagree": 0}}, "all methods": {"on_each_member's_sign": {"agree": 3, "disagree": 0}, "on_each_pair's_order": {"agree": 3, "disagree": 0}}, "HSE06-D3(BJ) against r²SCAN+rVV10": {"on_each_member's_sign": {"agree": 3, "disagree": 0}, "on_each_pair's_order": {"agree": 3, "disagree": 0}, "mean_difference": -0.103, "mean_absolute_difference_as_percent_of_the_mean_size": 2.5, "mean_absolute_difference_in_changes_between_members_as_percent_of_their_mean_size": 6.6}, "rev-vdW-DF2 against r²SCAN+rVV10": {"on_each_member's_sign": {"agree": 3, "disagree": 0}, "on_each_pair's_order": {"agree": 3, "disagree": 0}, "mean_difference": -0.58, "mean_absolute_difference_as_percent_of_the_mean_size": 13.8, "mean_absolute_difference_in_changes_between_members_as_percent_of_their_mean_size": 9.4}, "ωB97M-V against r²SCAN+rVV10": {"on_each_member's_sign": {"agree": 3, "disagree": 0}, "on_each_pair's_order": {"agree": 3, "disagree": 0}, "mean_difference": -0.0167, "mean_absolute_difference_as_percent_of_the_mean_size": 0.6, "mean_absolute_difference_in_changes_between_members_as_percent_of_their_mean_size": 3.3}, "RPBE against r²SCAN+rVV10": {"on_each_member's_sign": {"agree": 3, "disagree": 0}, "on_each_pair's_order": {"agree": 3, "disagree": 0}, "mean_difference": -2.26, "mean_absolute_difference_as_percent_of_the_mean_size": 53.8, "mean_absolute_difference_in_changes_between_members_as_percent_of_their_mean_size": 43.7}}}, {"quantity": "the energy of the whole removal from this site, in eV", "methods_and_checks": ["A model of a step in thermal atomic layer etching. Materials and reagents are varied systematically, so this pair needn't be a known or workable etch. Each value is the energy of its equation's right side less the left, so a large positive one is a very unfavourable step. What isn't in square brackets is a gas. Each gas is the one written molecule, though some would condense or form dimers, as those of Al and Ga do strongly. Plane-wave PAW DFT, with no zero-point terms. Learned potentials proposed the structures, r²SCAN+rVV10 converged them, and any other method is a single point on those. RPBE has no dispersion term, so can put a state that dispersion binds, as it does a large adsorbed molecule, far too high. This sort missed our check against the temperatures at which chlorosilanes and TiCl₄ begin to etch fluoride powders, which tests only an order. Over 17 cases, the energy of an atom's whole removal from one flat face in r²SCAN+rVV10 put 28 of 38 like pairs (74%) in the measured order, where the mark was 75% and chance gives 50%. Those cases rest on seven slabs, and no other ligand or sort of surface was tested. With two or more ligands on the atom, one search alone can miss a far lower form. "], "members": [{"member": "amorphous Al₂O₃ with 7.2 F per nm²", "note": "[surface] + 2 HCOOH → [vacancy] + AlF(HCOO)₂ + 2 HF. The whole face can rebuild to a lower form. Its own record lists a doubt.", "r²SCAN+rVV10": 3.09, "HSE06-D3(BJ)": 3.0, "rev-vdW-DF2": 2.68, "RPBE": 1.86, "ωB97M-V": 2.94}, {"member": "fluorinated α-Al₂O₃(0001), with 10.2 F per nm²", "note": "[surface] + 2 HCOOH → [vacancy] + AlF(HCOO)₂ + 2 HF. It starts from a rebuilt surface, 0.97 eV below the prepared one in r²SCAN+rVV10, in which the Al atom has moved 5.5 Å and has 3 F and 3 O as neighbours. Its own record lists a doubt.", "r²SCAN+rVV10": 4.22, "HSE06-D3(BJ)": 4.07, "rev-vdW-DF2": 3.81, "RPBE": 2.97, "ωB97M-V": 4.08}, {"member": "fluorinated α-Al₂O₃(0001), with 15.3 F per nm²", "note": "[surface] + 2 HCOOH → [vacancy] + AlF(HCOO)₂ + 2 HF. Its own record lists a doubt.", "r²SCAN+rVV10": 4.62, "HSE06-D3(BJ)": 4.39, "rev-vdW-DF2": 3.93, "RPBE": 2.56, "ωB97M-V": 4.45}], "agreement": {"margin": 0.03, "all methods but RPBE": {"on_each_member's_sign": {"agree": 3, "disagree": 0}, "on_each_pair's_order": {"agree": 3, "disagree": 0}}, "all methods": {"on_each_member's_sign": {"agree": 3, "disagree": 0}, "on_each_pair's_order": {"agree": 2, "disagree": 1}}, "HSE06-D3(BJ) against r²SCAN+rVV10": {"on_each_member's_sign": {"agree": 3, "disagree": 0}, "on_each_pair's_order": {"agree": 3, "disagree": 0}, "mean_difference": -0.157, "mean_absolute_difference_as_percent_of_the_mean_size": 3.9, "mean_absolute_difference_in_changes_between_members_as_percent_of_their_mean_size": 9.2}, "rev-vdW-DF2 against r²SCAN+rVV10": {"on_each_member's_sign": {"agree": 3, "disagree": 0}, "on_each_pair's_order": {"agree": 3, "disagree": 0}, "mean_difference": -0.503, "mean_absolute_difference_as_percent_of_the_mean_size": 12.7, "mean_absolute_difference_in_changes_between_members_as_percent_of_their_mean_size": 18.3}, "ωB97M-V against r²SCAN+rVV10": {"on_each_member's_sign": {"agree": 3, "disagree": 0}, "on_each_pair's_order": {"agree": 3, "disagree": 0}, "mean_difference": -0.153, "mean_absolute_difference_as_percent_of_the_mean_size": 3.9, "mean_absolute_difference_in_changes_between_members_as_percent_of_their_mean_size": 2.0}, "RPBE against r²SCAN+rVV10": {"on_each_member's_sign": {"agree": 3, "disagree": 0}, "on_each_pair's_order": {"agree": 2, "disagree": 1}, "mean_difference": -1.51, "mean_absolute_difference_as_percent_of_the_mean_size": 38.1, "mean_absolute_difference_in_changes_between_members_as_percent_of_their_mean_size": 54.2}}}]}